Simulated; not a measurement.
{"formula": "RbAsF4", "space_group": "P2_1", "property": "electric field gradients and quadrupole couplings", "method": {"name": "r²SCAN", "program": "dft", "known_error": "In our tests on 74 crystals, 83 quadrupole couplings of various elements lay typically 10% from the measured ones, and within 25% four times in five, though small ones can be far off."}, "notes": ["The gradients are for atoms at rest. Vzz is the tensor's principal value of largest size. A coupling is the size of eQVzz/h, for the isotope's tabulated quadrupole moment Q (Stone, IAEA, INDC(NDS)-0833, 2021). A site's number counts its element's sites in the structure's order.", "The remaining notes are on the crystal's structure and ground state.", "The gap of a halide in r²SCAN is typically 25 to 35% too narrow, by our tests."], "values": {"sites": {"Rb": {"Vzz_1e21_V_per_m2": 1.66, "asymmetry": 0.79, "isotope": "87Rb", "quadrupole_coupling_size_MHz": 5.35, "highest_NQR_line_MHz": 2.94}, "As": {"Vzz_1e21_V_per_m2": -23.5, "asymmetry": 0.24, "Vzz_axis": "at 44° to its shortest bond (to F)", "isotope": "75As", "quadrupole_coupling_size_MHz": 177, "highest_NQR_line_MHz": 89.1}, "F1": {"Vzz_1e21_V_per_m2": 10.1, "asymmetry": 0.13}, "F2": {"Vzz_1e21_V_per_m2": 10.2, "asymmetry": 0.14}, "F3": {"Vzz_1e21_V_per_m2": 16.4, "asymmetry": 0.16}, "F4": {"Vzz_1e21_V_per_m2": 16.7, "asymmetry": 0.16}}}, "structure": {"cell": {"a": 6.195, "b": 4.695, "c": 8.106, "beta": 111.36}, "sites": [["Rb", "2a", 0.0983, 0, 0.2837], ["As", "2a", 0.4526, 0.007, 0.8067], ["F", "2a", 0.1327, 0.9969, 0.6534], ["F", "2a", 0.2177, 0.4707, 0.0864], ["F", "2a", 0.4478, 0.6343, 0.7717], ["F", "2a", 0.493, 0.5928, 0.3853]], "relaxed_in": "r²SCAN", "starting_structure": "a calculated one from the Alexandria database"}, "ground_state": {"method": "r²SCAN", "program": "dft", "energy_above_hull_meV_per_atom": 0, "magnetic_order": "none"}, "notes_on_the_results": {"notes": ["By Löwdin's projections, As's p orbital along the axis of Vzz holds 0.81 electrons, and the two across it 0.50 each on average. These counts move charge from anions to cations, so they compare only between sites with like neighbours, and to about 0.03 electron. In our tests such counts followed large changes of a gradient, but not always those of about 10%."]}, "run_times": {"this_property": ["r²SCAN single point with electric field gradients (12 atoms, 200 k-points): 62 s on 4 vCPUs (Intel Xeon).", "r²SCAN single point (12 atoms, 200 k-points): 74 s on 4 vCPUs (Intel Xeon).", "Together these used 9.1 vCPU-minutes."]}}